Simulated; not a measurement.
{"formula": "Mg3Cu4", "space_group": "I4/mmm", "property": "relaxed structure and formation energy", "method": {"name": "r²SCAN", "program": "dft", "known_error": "On alloys and other crystals with few anions or none in our tests, it missed measured formation enthalpies by 0.05 eV per atom and volumes by 1.5% on average. Its competing phases and elements may have used any of our builds. Put on one zero, their energies agreed within 0.13 meV per atom in nine of ten, but about one magnetic run in fifty ended in another state."}, "notes": ["A learned potential took the relaxation's first steps, and DFT finished it. No distortion of lower symmetry was looked for, except any that an order of spins or orbitals brings, so the crystal may be unstable against one.", "The hull is built from a list of measured and predicted phases of these elements, in the same method. Most of those were relaxed by a learned potential and then loosely by DFT, which in a few left the potential's cell as it was.", "In our tests the cohesive energies of 22 transition metals missed by 0.4 eV per atom on average, and a compound carries its elements' errors in proportion.", "The states at the Fermi level are averaged over about 0.1 eV.", "A label such as Mg1 counts that element's sites, in the structure's order.", "The formation energy is relative to hcp Mg and fcc Cu.", "Our list of phases has no other structure of this formula, so none was compared."], "structure": {"cell": {"a": 3.063, "c": 22.47}, "sites": [["Mg", "2a", 0, 0, 0], ["Mg", "4e", 0, 0, 0.3023], ["Cu", "4e", 0, 0, 0.1259], ["Cu", "4e", 0, 0, 0.4274]], "relaxed_in": "r²SCAN", "before_relaxation": {"source": "a calculated one from the Alexandria database", "space_group": "I4/mmm", "cell": {"a": 3.09, "c": 22.691}, "sites": [["Mg", "2a", 0, 0, 0], ["Mg", "4e", 0, 0, 0.3016], ["Cu", "4e", 0, 0, 0.1267], ["Cu", "4e", 0, 0, 0.4282]]}}, "values": {"formation_energy_eV_per_atom": -0.028, "energy_above_hull_meV_per_atom": 89, "cohesive_energy_eV_per_atom": 2.99, "band_gap_eV": 0.0, "states_at_fermi_level_per_eV_per_atom": 0.31, "unenhanced_sommerfeld_coefficient_mJ_per_K2_per_mol_of_atoms": 0.74, "density_g_per_cm3": 5.15, "volume_Å3_per_atom": 15.05, "magnetic_order": "none", "dimensions_of_bonding": 3, "is_polar": false, "nearest_neighbours_Å": {"Cu–Cu": 2.47, "Mg–Cu": 2.7}, "neighbours": {"Mg1": "10 Cu (8 at 2.71 and 2 at 2.83 Å) and 4 Mg at 3.06 Å", "Mg2": "5 Cu (4 at 2.70 and 1 at 2.81 Å) and 8 Mg (4 at 3.06 and 4 at 3.20 Å)", "Cu1": "4 Cu at 2.47 Å and 5 Mg (4 at 2.70 and 1 at 2.83 Å)", "Cu2": "4 Cu at 2.47 Å and 5 Mg (4 at 2.71 and 1 at 2.81 Å)"}, "lowest_mixture_of_other_formulas": [{"formula": "MgCu2", "space_group": "Fd-3m", "share_of_atoms": 0.714, "formation_energy_eV_per_atom": -0.126, "structure_is_from": "the Materials Project"}, {"formula": "Mg2Cu", "space_group": "Fddd", "share_of_atoms": 0.286, "formation_energy_eV_per_atom": -0.095, "structure_is_from": "the Materials Project"}], "energy_above_that_mixture_meV_per_atom": 89}, "notes_on_the_results": {"notes": ["No lower state came from starting with parallel spins."]}, "run_times": {"relaxation_and_ground_state": ["The learned potential PET-MAD, first guess at the structure, which DFT may not use (7 atoms): 10 s on 4 vCPUs (AMD EPYC).", "r²SCAN single point, 5 runs (7 atoms): from 6 s (288 k-points, light settings) to 26 s (1,024 k-points) on 4 vCPUs (Intel Xeon), summing to 67 s.", "r²SCAN relaxation (7 atoms, 400 k-points, 5 steps): 23 s on 4 vCPUs (Intel Xeon).", "r²SCAN relaxation (7 atoms, 1,024 k-points, 6 steps): 11 s on 16 vCPUs (Intel Xeon).", "r²SCAN single point with band energies (7 atoms, 484 k-points, bands at 198 k-points): 26 s on 4 vCPUs (Intel Xeon).", "Together these used 11 vCPU-minutes."]}}